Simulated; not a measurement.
{"formula": "Rb3(B12H12)Br", "space_group": "R-3m", "property": "orbital make-up of the electronic states", "method": {"name": "r²SCAN, with Löwdin's projections of the states", "program": "our DFT code", "known_error": "In our tests on 61 crystals, our DFT code and VASP agreed within 0.05 eV on a centre and 1 point on a share nine times in ten, but another choice of orbitals often changes a share by 10 to 60% of itself, and typically moves a centre by 0.1 eV, or by 0.3 for an early metal's d and 0.7 for a metal's p."}, "notes": ["Our DFT code projects the states on free atoms' orbitals, made orthogonal by Löwdin's method, and our own script averages over energy, so counts and shares are approximate.", "A shell's centre is the mean energy of the middle 80% of its filled states, over all its element's atoms, and its marks are the means around their 10% and 90% points. Its count includes its share of the bonds, so a formally empty shell has one too.", "Energies are from the valence-band top, and states are counted down to −12 eV, or −17 for Rb 4p, B 2p and Br 4p. A shell may have gaps between its marks, so its centre is a mean and needn't be a level. Weight in a distant band can pull a mark far out, and the centre too.", "The shares of the highest filled and the lowest empty state are means over any states that are degenerate with them. Those within 0.3 eV can differ, since a flatter band nearby can outweigh that state.", "These states are calculated without spin–orbit coupling, which would split Br 4p and Rb 4p.", "The remaining notes are on the crystal's structure and ground state.", "The gap in r²SCAN is typically 20 to 30% too narrow, by our tests."], "caution": "Some of these results are doubtful; see the notes after them.", "structure": {"cell": {"a": 10.175, "c": 11.386}, "sites": [["Rb", "9d", 0.5, 0, 0.5], ["B", "18h", 0.058, 0.942, 0.3822], ["B", "18h", 0.0941, 0.9059, 0.528], ["H", "18h", 0.0991, 0.9009, 0.2988], ["H", "18h", 0.1608, 0.8392, 0.5493], ["Br", "3a", 0, 0, 0]], "relaxed_in": "r²SCAN", "starting_structure": "a calculated one from the Materials Project"}, "values": {"filled_shells": {"Rb 4p": {"electrons_per_atom": 6.0, "centre_eV": -9.13, "lower_mark_eV": -9.3, "upper_mark_eV": -9.0}, "B 2p": {"electrons_per_atom": 2.5, "centre_eV": null, "lower_mark_eV": null, "upper_mark_eV": -0.6}, "H 1s": {"electrons_per_atom": 1.0, "centre_eV": -2.99, "lower_mark_eV": -6.3, "upper_mark_eV": -0.8}, "Br 4p": {"electrons_per_atom": 5.8, "centre_eV": -0.2, "lower_mark_eV": -0.7, "upper_mark_eV": -0.1}}, "shares_within_0.3_eV_of_the_valence_band_top_percent": {"Br 4p": 86, "B 2p": 8, "H 1s": 3, "the rest": 3}, "shares_within_0.3_eV_of_the_conduction_band_bottom_percent": {"H 1s": 11, "B 2p": 9, "the rest": 80}, "shares_of_the_highest_filled_state_percent": {"Br 4p": 84, "B 2p": 11, "H 1s": 4, "the rest": 2}, "shares_of_the_lowest_empty_state_percent": {"H 1s": 11, "B 2p": 9, "the rest": 81}}, "ground_state": {"method": "r²SCAN", "program": "our DFT code", "energy_above_hull_meV_per_atom": 0, "magnetic_order": "none"}, "notes_on_the_results": {"notes": ["Part of B 2p lies far down, among the s bands, which pull its lower mark down to −8.3 eV, and can pull its centre too, which comes out at −2.77 eV, so neither is given as a value.", "The highest energy at which Rb 4p holds most of the states is −8.91 eV, and the next band begins 3.10 eV above that.", "The rest of the states lies in shells that aren't named, such as most elements' outer s, or in no orbital, as between the atoms. At the conduction-band bottom it is so large that the named shells are a poor description. Most metals' empty p shells aren't projected on, so their neighbours' counts and shares take in part of that weight."]}, "run_times": {"this_property": ["Our DFT code, r²SCAN single point with density of states (28 atoms, 4×4×4 k-mesh, 8×8×8 k-mesh for the density of states): 20 s on 16 vCPUs (AMD EPYC)."]}}